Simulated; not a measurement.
{"material": "amorphous Si₄₀Se₅₂Te₈", "nominal_atomic_percent": {"Se": 52.0, "Si": 40.0, "Te": 8.0}, "how_its_cells_were_made": "A learned potential (a NEP) cooled 6 melts of about 100 atoms (starting temperature 1200 K) at 0.7 K/ps, under 0.3 GPa, and another, PET-MAD, annealed them. VASP, in r²SCAN+rVV10 without spin, then relaxed each glass's atoms and volume at 0 K. The melts were cooled under a load, which was chosen to bring six trial glasses near their measured densities. So fast a quench leaves more disorder than a real glass has, and the composition may really crystallise or unmix.", "cell": "Number 4 of 6. One cell's values scatter about the glass's.", "atoms_in_the_cell": {"Se": 52, "Si": 40, "Te": 8}, "structure": {"method": "A learned potential's quench, last relaxed in r²SCAN+rVV10 by our DFT code.", "cubic_cell_side_angstrom": 14.621, "positions_angstrom": {"Se": [[6.5, 3.67, 10.35], [8.3, 1.26, 5.06], [7.35, 3.35, 14.11], [5.75, 2.5, 7.18], [6.78, 11.23, 1.16], [2.35, 3.32, 9.64], [5.78, 8.82, 12.8], [12.47, 3.83, 7.83], [14.56, 10.04, 1.62], [13.44, 5.22, 11.12], [8.6, 0.71, 11.62], [1.0, 0.47, 11.23], [7.58, 14.52, 0.48], [1.92, 0.45, 7.45], [8.23, 12.29, 8.97], [0.72, 13.07, 0.04], [11.09, 7.65, 2.61], [0.11, 13.49, 3.51], [12.28, 1.76, 10.65], [5.21, 10.13, 9.54], [2.24, 6.62, 10.99], [6.45, 11.18, 5.89], [12.04, 13.99, 13.15], [10.1, 5.71, 14.48], [13.79, 8.27, 12.64], [4.76, 13.4, 7.98], [3.21, 11.61, 2.62], [2.24, 7.14, 14.46], [13.73, 5.5, 0.63], [9.25, 9.15, 13.91], [12.05, 7.26, 7.23], [6.22, 12.59, 12.3], [9.0, 4.67, 6.28], [2.77, 4.54, 6.12], [10.73, 7.74, 11.12], [9.81, 4.49, 10.79], [1.43, 3.64, 13.31], [5.59, 3.42, 3.62], [9.14, 1.52, 8.46], [1.04, 7.75, 8.02], [14.57, 12.17, 9.03], [8.81, 8.24, 5.81], [5.58, 6.41, 6.57], [4.92, 5.27, 13.23], [10.46, 2.4, 14.59], [3.2, 9.4, 5.71], [7.66, 7.06, 9.18], [11.73, 3.95, 3.04], [13.89, 1.62, 0.72], [3.74, 6.31, 3.26], [4.78, 14.56, 4.3], [10.41, 11.53, 11.45]], "Si": [[0.96, 1.55, 9.17], [1.01, 8.66, 5.89], [1.86, 5.34, 4.16], [6.05, 1.69, 5.07], [4.77, 12.77, 5.78], [9.47, 7.49, 1.06], [11.67, 5.68, 1.54], [9.81, 11.5, 13.64], [8.02, 2.66, 6.85], [12.92, 7.39, 10.59], [2.31, 2.27, 11.68], [13.54, 8.43, 8.55], [14.07, 10.41, 5.8], [6.22, 11.66, 8.13], [8.63, 10.52, 10.38], [8.56, 2.64, 10.36], [13.13, 10.68, 7.92], [5.75, 3.28, 12.49], [8.56, 1.48, 13.74], [11.77, 12.28, 0.08], [0.22, 13.55, 7.2], [2.92, 11.55, 4.92], [7.66, 12.49, 14.07], [1.03, 12.02, 2.03], [9.41, 8.52, 9.38], [13.29, 1.84, 8.58], [1.54, 8.14, 12.52], [11.89, 3.91, 10.05], [13.69, 3.58, 1.9], [10.96, 11.22, 6.98], [10.44, 8.94, 7.31], [2.69, 5.49, 12.94], [7.83, 6.53, 6.95], [11.84, 0.66, 0.38], [13.9, 11.27, 14.39], [4.67, 5.06, 4.94], [7.02, 9.29, 0.03], [0.74, 12.29, 5.33], [14.04, 10.66, 12.06], [6.52, 10.5, 11.39]], "Te": [[4.39, 1.2, 12.57], [2.06, 10.48, 12.08], [1.12, 3.12, 3.23], [11.92, 10.59, 4.57], [7.04, 7.45, 1.73], [11.19, 13.61, 2.14], [0.04, 7.02, 4.22], [12.71, 0.21, 6.77]]}}, "density": {"method": "The volume that VASP's r²SCAN+rVV10 gave after the learned potential's quench.", "known_error": "It was about 4% under the measured density in 32 chalcogenide glasses and films.", "g_per_cm3": 3.32}, "thermal_conductivity": {"method": "Calculated by the harmonic theory of Allen and Feldman, in r²SCAN+rVV10 without spin, by our plane-wave PAW DFT code. That relaxed the cell's atoms again at its volume, to 0.003 eV/Å, and found its force constants by perturbation theory, at 300 eV and Γ. They were interpolated to 4×4×4 wavevectors, with the long-ranged forces of the Born charges. A mode's diffusivity sums its couplings to the others by the heat flux, and we gave that sum's delta function a Gaussian's standard deviation of 0.53 meV, which is four spacings of the lower half of the modes. The modes have Bose–Einstein statistics, and the structure is frozen at every temperature. Anharmonicity, the long free paths of sound waves, any electrons' heat and a film's interfaces are left out.", "known_error": "It usually reads low, and it failed its check on changes. For about 35 chalcogenide glasses and films at room temperature, it gave a median of about 0.75 of the measured value, and 0.6 to 1.15 for eight in ten. Most bulk selenides read about 0.7, as did Ge₂Sb₂Te₅, the best-measured film, while one laboratory's films and two Te-rich glasses mostly read high. It followed the changes among bulk Ge–Ga–Se glasses, but among like tellurides it did worse than assuming none. Other temperatures are unchecked, and many such glasses soften or crystallise below 600 K.", "at_300_k_w_per_m_k": 0.168, "along_x_y_and_z_at_300_k_w_per_m_k": [0.194, 0.195, 0.116], "by_temperature_w_per_m_k": {"100 K": 0.133, "150 K": 0.148, "200 K": 0.158, "250 K": 0.164, "300 K": 0.168, "400 K": 0.173, "500 K": 0.175, "600 K": 0.177}}, "dielectric_response": {"method": "Perturbation theory in r²SCAN+rVV10 by our DFT code, on one shifted k-point, with the ions' part from the harmonic modes at Γ. One soft mode can dominate that part in a cell.", "known_error": "These weren't checked against measurements, and defect levels in a quenched cell's gap can inflate them. In 99 chalcogenide cells the electronic constant was a median 6% above that of a method in VASP, and the static one 9%.", "electronic_dielectric_constant": 5.27, "static_dielectric_constant": 6.66, "mean_born_charges_e": {"Se": -1.23, "Si": 1.77, "Te": -0.86}}, "run_times": ["r²SCAN+rVV10 relaxation, perturbation theory with a field and Allen–Feldman sums in our DFT code (100 atoms): 856 s on 16 vCPUs (AMD EPYC)."]}